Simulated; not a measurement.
{"formula": "FeWO4", "space_group": "P2/c", "property": "magnetic ordering temperature, exchange couplings and magnons", "method": {"name": "r²SCAN+U (U = 2.5 eV on Fe and 3 eV on W) fit to collinear orders' energies, with a classical Monte Carlo", "program": "The DFT code and UppASD 6.0.2", "known_error": "On oxides and fluorides with a U it was mostly too low, and came within a quarter of the measured ordering temperature for 7 of 9 in our first test but only 1 of 11 in a second, where it gave 0.1 to 2 times the measured one, and it was far too high for a ferromagnetic iodide."}, "notes": ["The couplings are from the energies of collinear orders, with the relaxed crystal held. 21 runs were made, in cells of up to 24 atoms. The k-meshes have 32 to 72 points.", "The magnons are from linear spin-wave theory without anisotropy.", "The Curie–Weiss temperature is much rougher than an ordering temperature, and can have the wrong sign where couplings compete.", "A coupling's neighbours are the number of such pairs that an atom of its first site has, on average.", "With the same couplings, quantum spins S would have mean-field and Curie–Weiss temperatures (S + 1)/S times as large as these classical ones.", "With a U the couplings and magnons may still be too strong. Classical spins order too low, which can hide that in the temperature.", "The values leave out spin–orbit coupling.", "The remaining notes are on the crystal's structure and ground state.", "In our tests on oxides, the gap in r²SCAN with a U missed measured ones by 0.5 eV on average, and was about as often too wide as too narrow.", "r²SCAN+U can choose the wrong magnetic order, or give one to a crystal that really has none."], "caution": "The crystal's structure or ground state is in some doubt; see the notes after the results.", "structure": {"cell": {"a": 4.763, "b": 5.686, "c": 4.995, "beta": 90.16}, "sites": [["Fe", "2e", 0, 0.1719, 0.25], ["W", "2f", 0.5, 0.68, 0.25], ["O", "4g", 0.2456, 0.1247, 0.6069], ["O", "4g", 0.2888, 0.3911, 0.0652]], "relaxed_in": "r²SCAN+U (U = 2.5 eV on Fe and 3 eV on W)", "starting_structure": "a measured one from the Crystallography Open Database"}, "values": {"neel_temperature_K": 27, "mean_field_temperature_K": 39, "curie_weiss_temperature_K": -3.1, "model_keeps_the_order": true, "magnon_bandwidth_meV": 8.4, "fastest_magnon_speed_km_per_s": 2.1, "slowest_magnon_speed_km_per_s": 0.69, "mean_spins_with_what_they_induce_μB": {"Fe": 4.0}, "chief_couplings": [{"pair": "Fe–Fe", "distance_Å": 3.17, "neighbours": 2, "spins": "parallel", "J_meV": 2.79}, {"pair": "Fe–Fe", "distance_Å": 4.49, "neighbours": 2, "spins": "parallel", "J_meV": -0.11}, {"pair": "Fe–Fe", "distance_Å": 4.76, "neighbours": 2, "spins": "opposed", "J_meV": -0.27}, {"pair": "Fe–Fe", "distance_Å": 5.0, "neighbours": 2, "spins": "parallel", "J_meV": -0.47}, {"pair": "Fe–Fe", "distance_Å": 5.69, "neighbours": 2, "spins": "parallel", "J_meV": 0.07}, {"pair": "Fe–Fe", "distance_Å": 5.72, "neighbours": 2, "spins": "opposed", "J_meV": -0.94}, {"pair": "Fe–Fe", "distance_Å": 6.54, "neighbours": 2, "spins": "opposed", "J_meV": -1.01}, {"pair": "Fe–Fe", "distance_Å": 6.89, "neighbours": 2, "spins": "opposed", "J_meV": -0.13}, {"pair": "Fe–Fe", "distance_Å": 7.42, "neighbours": 4, "spins": "opposed", "J_meV": -0.17}]}, "measured": ["The measured magnetic order is antiferromagnetic, doubling the 4.73 Å axis, at 30 K, by neutron diffraction, on a powder (Fabelo et al., arXiv:2604.09190, 2026).", "The measured Néel temperature is about 75 K, by magnetic measurements, on a single crystal (quoted by Fabelo et al., arXiv:2604.09190, 2026).", "A real order can be non-collinear, or repeat over a longer distance than any of the few arrangements that are calculated.", "Measured: Néel temperature 76 K (wolframite)."], "ground_state": {"method": "r²SCAN+U", "program": "dft", "energy_above_hull_meV_per_atom": 0, "magnetic_order": "antiferromagnetic"}, "notes_on_the_results": {"notes": ["They are fitted to E = −Σ J e·e over pairs of unit vectors, so a positive J favours parallel spins. There are 9 couplings, out to 7.4 Å, which take in those of longer bonds. The fit has no separate term for 3 bonds within that reach. The fit misses the energies by 0.01 meV per spin, where those energies span 9.3 meV per spin.", "All of one atom's couplings add up to: Fe +9.96 meV. In such a sum each counts as positive where it favours this order. In the model, parallel spins lie 5.4 meV per spin above this order, with the structure held.", "In the model this order is stable against every small turn, so no spiral, canting or other order lies lower.", "The remaining notes are on the crystal's structure and ground state.", "One compound that might be among its lowest competing phases, W₈O₂₁ (from the Materials Project, space group Pbam, with 116 atoms in its primitive cell), went uncalculated, so the energy above the hull may be too low.", "The lowest calculated mixture of competing phases rests on the fitted energy of Fe, with which that metal's compounds are usually off by 0.1 eV for each of its atoms, and seldom by over 0.3. Alloys and other metal-rich compounds of Fe are left out in r²SCAN+U, and one of them might lower the mixture."]}, "run_times": {"this_property": ["r²SCAN+U single point, 17 runs (spin-polarised): from 50 s (12 atoms, 72 k-points) to 4.9 min (24 atoms, 36 k-points) on 4 vCPUs (Intel Xeon), summing to 34 min.", "r²SCAN+U single point, 4 runs (24 atoms, spin-polarised): from 22 s to 63 s (both of those: 36 k-points) on 16 vCPUs (AMD EPYC), summing to 2.7 min.", "UppASD, classical Heisenberg Monte Carlo temperature scan with the model's ground state and spin waves (4 spins and 40 couplings per cell, supercells of some thousands of spins): 22 s on 16 vCPUs (AMD EPYC).", "Together these used 3.1 vCPU-hours."]}}